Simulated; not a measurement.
{"formula": "Ti2Ge3Si", "space_group": "C222_1", "property": "dilute substitutional solute", "of": {"solute": "B", "on_the_site_of": "Si"}, "method": {"name": "r²SCAN supercell, relaxed in a fixed cell and corrected for its strain", "program": "dft", "known_error": "In pure non-magnetic metals, plain r²SCAN missed 22 measured heats of solution by 0.13 eV on average and up to 0.5, 32 changes of volume by 0.6 Å³ and up to 3.8, with transition metals' the worst, and 18 bindings with a vacancy by 0.07 eV and up to 0.2, and all three heats at saturation were 0.3 to 0.7 eV too high; no compound was checked."}, "notes": ["One atom of B took the place of one of Si in a supercell of 48 atoms that repeats every 9.9 Å, and the atoms were relaxed in the fixed cell.", "No site between the atoms was calculated, and B usually prefers one in a metal. Each relaxation kept its starting symmetry, so a lower form with less would have been missed. Zero-point motion and the entropy of vibrations are left out."], "structure": {"cell": {"a": 4.967, "b": 8.526, "c": 8.701}, "sites": [["Ti", "4a", 0.2468, 0, 0], ["Ti", "4b", 0, 0.2484, 0.25], ["Ge", "4b", 0, 0.5824, 0.25], ["Ge", "8c", 0.2443, 0.1661, 0.5032], ["Si", "4b", 0, 0.9156, 0.25]], "relaxed_in": "r²SCAN", "starting_structure": "an ordered model of a disordered alloy, made by putting other elements into a structure from the Materials Project or the Crystallography Open Database and relaxing it with the learned potential PET-OMat"}, "values": {"replaces": "Si", "heat_of_solution_from_its_element_eV": 1.54, "chemical_potential_of_the_replaced_atom_for_that_heat_from_its_element_eV": -0.27, "heat_of_solution_at_saturation_eV": 2.55, "change_of_volume_Å3_per_solute_atom": -5.8}, "ground_state": {"method": "r²SCAN", "program": "dft", "energy_above_hull_meV_per_atom": 77, "magnetic_order": "none"}, "notes_on_the_results": {"notes": ["Its heat of solution on Si is 1.54 eV, counted from α-rhombohedral B (space group R-3m). That is for the growth of the host that favours the solute most, with a chemical potential, counted from the element at 0 K, of −0.27 eV for Si, in equilibrium with elemental Ge and solid Ti₅Ge₄ from the Materials Project. At saturation the heat on Si is 2.55 eV, with chemical potentials, counted from the elements at 0 K, of −1.01 eV for B and −0.27 eV for Si, in equilibrium with elemental Ge, solid Ti₅Ge₄ from the Materials Project and solid TiB₂ from the Materials Project. The higher that is, the less dissolves there. The other elements' sites weren't calculated, and may be cheaper. The host lies 77 meV per atom above its competing phases, which set the chemical potentials. Its own atoms' are on average that much higher, and one element's may be several times that, which would shift the heats.", "Relaxing moves the nearest atoms: 5 Ge by 0.01 to 0.17 Å inwards; 5 Ti by 0.03 Å inwards on average. By the cell's stress and the host's bulk modulus, each atom of B would shrink the crystal by 5.8 Å³, or 38% of a mean atom's volume. For the fixed cell's strain, 0.01 eV has been taken off its energy there. No moment was put on the solute."]}, "run_times": {"this_property": ["Choice of a supercell: 3 s on 16 vCPUs (AMD EPYC).", "r²SCAN single point, 5 runs: from 14 s (12 atoms, 864 k-points) to 3.3 min (48 atoms, 6×6×6 k-mesh) on 16 vCPUs (AMD EPYC), summing to 5.5 min.", "r²SCAN relaxation in a fixed cell, 2 runs (48 atoms, 3×3×3 k-mesh): 50 s (5 steps) and 51 s (7 steps) on 16 vCPUs (AMD EPYC).", "Together these used 1.9 vCPU-hours.", "Its runs, timed or not, include those on the perfect crystal, but not any shared ones behind its elements' energies and its competing phases."]}}